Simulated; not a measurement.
{"formula": "SnTeSe4", "space_group": "P2/m", "property": "lattice thermal conductivity", "of": {"temperature_K": 600}, "method": {"name": "the phonons' Boltzmann equation with three-phonon, four-phonon and isotope scattering but none by electrons, and wave-like tunnelling between branches, on forces from r²SCAN+rVV10", "program": "The DFT code, phono3py 4.13 and FourPhonon 1.3, with our own scripts for the force constants", "known_error": "In our test of r²SCAN+rVV10 near 300 K on 14 crystals of layers or chains, and none of molecules, it was typically a factor of 1.4 from the measured value, and mostly too high. None of those was a metal or a magnet, or held hydrogen."}, "notes": ["The crystal is taken as perfectly ordered, and any mixing of its elements on one kind of site, as in a solid solution, would usually lower the conductivity, and greatly if their masses differ widely.", "The conductivity is a mean over directions, for the perfect lattice as it is at 0 K, whether or not that survives to this temperature.", "The force constants were fitted to the forces in 244 randomly displaced supercells, without the long-range forces of Born charges, which need a gap.", "Across weak bonds the value is the least sure: in three layered crystals, other random supercells moved it by 11 to 24%, and the ratio of the best direction to the worst by up to 37%.", "The strongest bonds set the cubic forces' share, which says little of a loosely held atom.", "The carriers' medians are weighted by the heat that each mode carries, and that of the free path needn't be the product of the other two. These medians follow whichever modes still carry the heat, so more scattering can raise them.", "The carriers' speed along a direction is only its part that way, and the figures that name no direction are of the mean.", "Branches are counted from the lowest at each wavevector.", "The phonons' mesh has 2,057 wavevectors, and a listed mode's share of the heat is that of all its equivalent wavevectors together. The modes nearest Γ also stand for the longer waves that the mesh misses, so their shares, and those of the lowest frequencies, depend on the mesh.", "Tunnelling between branches is in the conductivity, and is left out of the shares of the heat and of the medians.", "An element's sites are numbered in the order in which the structure lists them.", "The heat capacity and the diffusivity too are the vibrations' alone.", "The supercells' electrons are smeared by 0.2 eV, which weakens any anomaly that comes from the Fermi surface.", "Wavevectors q are in the reciprocal axes of the conventional cell.", "The values leave out spin–orbit coupling."], "caution": "Some of these results are doubtful; see the notes after them.", "structure": {"cell": {"a": 6.713, "b": 3.881, "c": 6.655, "beta": 109.32}, "sites": [["Sn", "1a", 0, 0, 0], ["Te", "1e", 0.5, 0.5, 0], ["Se", "2m", 0.2383, 0, 0.7379], ["Se", "2n", 0.2399, 0.5, 0.2545]], "relaxed_in": "r²SCAN+rVV10", "starting_structure": "a calculated one from the Alexandria database"}, "values": {"conductivity_W_per_m_K": 1.9, "conductivity_by_axis_W_per_m_K": {"a": 2.4, "b": 2.8, "c": 0.78}, "principal_conductivities_W_per_m_K": [0.56, 2.4, 2.8], "isotopically_pure_conductivity_W_per_m_K": 1.9, "conductivity_in_100_nm_grains_W_per_m_K": 1.5, "conductivity_by_axis_within_one_100_nm_grain_W_per_m_K": {"a": 1.9, "b": 2.3, "c": 0.56}, "frequency_below_which_heat_is_carried_in_100_nm_grains_cm-1": {"50%": 42, "90%": 115}, "percent_of_heat_by_the_lowest_three_branches_in_100_nm_grains": 66, "lattice_thermal_diffusivity_mm2_per_s": 1.3, "isochoric_heat_capacity_MJ_per_m3_K": 1.51, "heat_carriers": {"median_free_path_nm": 17, "median_speed_km_per_s": 1.9, "median_lifetime_ps": 7.9, "percent_of_heat_capacity_that_carries_half_the_heat": 1.8}, "heat_carriers_along_the_best_direction": {"median_speed_km_per_s": 1.7, "median_lifetime_ps": 6.0, "percent_of_heat_capacity_that_carries_half_the_heat": 1.4}, "heat_carriers_along_the_worst_direction": {"median_speed_km_per_s": 1.1, "median_lifetime_ps": 26, "percent_of_heat_capacity_that_carries_half_the_heat": 0.16}, "frequency_below_which_heat_is_carried_cm-1": {"50%": 35, "90%": 100}, "percent_of_heat_by_frequency_cm-1": {"0 to 20": 21, "20 to 40": 35, "40 to 60": 18, "60 to 80": 10, "80 to 100": 5, "100 to 120": 3, "120 to 140": 2, "over 140": 5}, "percent_of_heat_by_branch": {"1": 21, "2": 25, "3": 27, "4": 9, "5": 5, "6": 3, "7 to 18": 10}, "modes_that_carry_the_most_heat": [{"branch": 3, "at": "q = (0, 1/17, 1/11)", "equivalent_wavevectors": 4, "frequency_cm-1": 21, "speed_km_per_s": 3.6, "lifetime_ps": 25, "percent_of_heat": 1.6}, {"branch": 3, "at": "q = (0, 0, 1/11)", "equivalent_wavevectors": 2, "frequency_cm-1": 11, "speed_km_per_s": 2.2, "lifetime_ps": 120, "percent_of_heat": 1.5}, {"branch": 3, "at": "q = (1/11, 0, 0)", "equivalent_wavevectors": 2, "frequency_cm-1": 18, "speed_km_per_s": 3.8, "lifetime_ps": 38, "percent_of_heat": 1.4}, {"branch": 3, "at": "q = (1/11, 0, −1/11)", "equivalent_wavevectors": 2, "frequency_cm-1": 17, "speed_km_per_s": 3.6, "lifetime_ps": 40, "percent_of_heat": 1.4}, {"branch": 2, "at": "q = (1/11, 0, 0)", "equivalent_wavevectors": 2, "frequency_cm-1": 10, "speed_km_per_s": 2.1, "lifetime_ps": 110, "percent_of_heat": 1.3}, {"branch": 2, "at": "q = (0, 1/17, 1/11)", "equivalent_wavevectors": 4, "frequency_cm-1": 12, "speed_km_per_s": 2.1, "lifetime_ps": 62, "percent_of_heat": 1.2}, {"branch": 3, "at": "q = (0, 1/17, 0)", "equivalent_wavevectors": 2, "frequency_cm-1": 20, "speed_km_per_s": 3.9, "lifetime_ps": 28, "percent_of_heat": 1.2}, {"branch": 3, "at": "q = (1/11, 1/17, 0)", "equivalent_wavevectors": 4, "frequency_cm-1": 26, "speed_km_per_s": 3.8, "lifetime_ps": 18, "percent_of_heat": 1.2}], "heat_capacity_weighted_anharmonic_linewidth_percent_of_frequency": 6.2, "cubic_forces_at_classical_thermal_displacements_percent_of_harmonic": 25, "four_phonon_percent_of_heat_carrying_phonons_scattering": 12, "tunnelling_percent_of_conductivity": 11}, "ground_state": {"method": "r²SCAN+rVV10", "program": "dft", "energy_above_hull_meV_per_atom": 19, "magnetic_order": "none"}, "notes_on_the_results": {"notes": ["The direction of the lowest principal value lies 1° from the normal to a and b.", "In r²SCAN+rVV10 the crystal has no gap, or one of under 0.1 eV. Heat that electrons carry, which is most of a good metal's, is left out, and so is their scattering of phonons. In our test, InAs, InSb and black phosphorus, whose calculated gaps are under 0.1 eV, came within 13% of their measured conductivities. Cu, TiC and θ-TaN came within 15% of the lattice's part in published calculations that have that scattering, but W was 4 times as high. Al was about 2 to 3.5 times as high as published even without it. TiN, HfN, TaC and NbC, which were checked for their high values, were 4 to 9 times as high as published lattice parts.", "The conductivity would be 13% higher without four-phonon scattering, and 3% lower in the relaxation-time approximation.", "Our own correction for the longest sound waves, which phono3py's mesh samples poorly, gives 7% of the conductivity.", "The grains' walls are taken to scatter every phonon. The conductivity in grains includes 0.20 W/(m K) of tunnelling, which was calculated again with the walls' scattering added to the modes' widths. The values by axis within one grain include tunnelling.", "Tunnelling isn't calculated again for the mean values without four-phonon scattering and with one isotope of each element, but is held at 0.20 W/(m K).", "By the fitted force constants, the lowest optical mode at Γ is 54 cm⁻¹, with 38% of its kinetic energy on Se (20% on Se1 and 18% on Se2), 31% on Te and 30% on Sn; and the lowest mode of the waves that double the cell, at q = (0, 0, 1/2), is 20 cm⁻¹, moving the atoms mostly along a, with 53% of its kinetic energy on Se (27% on Se2 and 26% on Se1), 24% on Te and 23% on Sn. Under 40 cm⁻¹ the fit can be off by tens of cm⁻¹, and can hide a weak instability. A mode can be low because its atoms are heavy, so these shares needn't show which atom is held most loosely.", "At 600 K its phonons are strongly damped. Heat then also shifts their frequencies, which is left out, and can change the value by a third or more.", "A separate calculation of its harmonic spectrum, by frozen waves, found no imaginary mode at its own wavevectors.", "The remaining notes are on the crystal's structure and ground state.", "The ground state's bands, in r²SCAN+rVV10, touch or overlap only slightly, and that functional can close a real gap."]}, "run_times": {"this_property": ["Drawing of randomly displaced supercells: 1 s on 4 vCPUs (Intel Xeon).", "r²SCAN+rVV10 single point, 248 runs: from 11 s (18 atoms, 56 k-points) to 53 s (30 atoms, 60 k-points) on 16 vCPUs (AMD EPYC), summing to 79 min.", "phono3py and FourPhonon, phonon Boltzmann transport with three-phonon scattering and randomly sampled four-phonon processes, after a fit of force constants to given forces (6 atoms, 2,057 three-phonon q-points): 7.6 min on 16 vCPUs (AMD EPYC).", "Together these used 23 vCPU-hours."]}}